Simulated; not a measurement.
{"formula": "TiCuSi2", "space_group": "P4/nmm", "property": "orbital make-up of the electronic states", "method": {"name": "r²SCAN, with Löwdin's projections of the states", "program": "our DFT code", "known_error": "In our tests on 61 crystals, our DFT code and VASP agreed within 0.05 eV on a centre and 1 point on a share nine times in ten, but another choice of orbitals often changes a share by 10 to 60% of itself, and typically moves a centre by 0.1 eV, or by 0.3 for an early metal's d and 0.7 for a metal's p."}, "notes": ["Our DFT code projects the states on free atoms' orbitals, made orthogonal by Löwdin's method, and our own script averages over energy, so counts and shares are approximate.", "A shell's centre is the mean energy of the middle 80% of its filled states, over all its element's atoms, and its marks are the means around their 10% and 90% points. Its count includes its share of the bonds, so a formally empty shell has one too.", "Energies are from the Fermi level, and states are counted down to −12 eV, or −17 for Ti 3d and Si 3p. A shell may have gaps between its marks, so its centre is a mean and needn't be a level. Weight in a distant band can pull a mark far out, and the centre too.", "Densities of states are of both spins, and are converged to about 5%, except beside narrow peaks and in dips. Those at the Fermi level are averaged over about 0.1 eV, so beside a steep edge they take in its tail.", "The rest of the states lies in shells that aren't named, such as most elements' outer s, or in no orbital, as between the atoms. Most metals' empty p shells aren't projected on, so their neighbours' counts and shares take in part of that weight."], "structure": {"origin_choice": 2, "cell": {"a": 3.572, "c": 8.518}, "sites": [["Ti", "2c", 0.25, 0.25, 0.2687], ["Cu", "2a", 0.75, 0.25, 0], ["Si", "2b", 0.75, 0.25, 0.5], ["Si", "2c", 0.25, 0.25, 0.8127]], "relaxed_in": "r²SCAN", "starting_structure": "a calculated one from the Alexandria database"}, "values": {"filled_shells": {"Ti 3d": {"electrons_per_atom": 3.2, "centre_eV": -1.91, "lower_mark_eV": -5.9, "upper_mark_eV": -0.3}, "Cu 3d": {"electrons_per_atom": 9.7, "centre_eV": -3.72, "lower_mark_eV": -5.1, "upper_mark_eV": -2.2}, "Si 3p": {"electrons_per_atom": 3.0, "centre_eV": -3.72, "lower_mark_eV": -8.1, "upper_mark_eV": -0.9}}, "states_at_the_fermi_level_per_eV_per_atom": 0.47, "mean_states_per_eV_per_atom_in_ranges_from_the_fermi_level": {"−1.5 to 0 eV": 0.55, "−0.3 to 0 eV": 0.55, "0 to 0.3 eV": 0.34, "0 to 1.5 eV": 0.26}, "shares_at_the_fermi_level_percent": {"Ti 3d": 57, "Si 3p": 25, "Cu 3d": 8, "the rest": 10}, "states_at_the_fermi_level_per_eV_per_atom_of_its_element": {"Ti 3d": 1.08, "Cu 3d": 0.15, "Si 3p": 0.24}}, "ground_state": {"method": "r²SCAN", "program": "our DFT code", "energy_above_hull_meV_per_atom": 0, "magnetic_order": "none"}, "notes_on_the_results": {"notes": ["Within 1.5 eV of the Fermi level the density of states, per eV and atom and averaged over about 0.1 eV, is highest (0.61) at −0.70 eV. Within 1.5 eV of the Fermi level it is lowest (0.17) at +1.15 eV."]}, "run_times": {"this_property": ["Our DFT code, r²SCAN single point with density of states (8 atoms, 400 k-points, 2,592-point k-mesh for the density of states): 33 s on 4 vCPUs (AMD EPYC)."]}}